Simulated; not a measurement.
{"title": "On fluorinated anatase TiO₂(101), with 10.3 F per nm², Sn(acac)₂ hands one acac to one Ti atom, and leaves with one of the surface's halogen atoms", "sort": "barrier of a ligand exchange", "process": "A model of a step in thermal atomic layer etching. Materials and reagents are varied systematically, so this pair needn't be a known or workable etch.", "equation": "F* + Sn(acac)₂ → acac* + SnF(acac)", "notation": "A star marks what is bound to the surface. Each gas is the one written molecule, though some would condense or form dimers, as those of Al and Ga do strongly. acac is acetylacetonate.", "surface": "fluorinated anatase TiO₂(101), with 10.3 F per nm². The reacting atom is one of the top Ti atoms, chosen for its bonds to F. It starts with 4 O and 2 F as neighbours, of which 1 F is terminal. Only paths that hand the ligand to that atom were searched.", "series": [{"series": "On fluorides and fluorinated surfaces, Sn(acac)₂ hands one acac to a metal atom, and leaves with one of the surface's halogen atoms", "what_changes": "the surface", "here": "fluorinated anatase TiO₂(101), with 10.3 F per nm²"}, {"series": "On fluorinated anatase TiO₂(101), with 10.3 F per nm², a reagent hands one acac to one Ti atom, and leaves with one of the surface's halogen atoms", "what_changes": "the reagent", "here": "Sn(acac)₂"}], "method": {"slab": "The slab was cut from the bulk crystal, with 4 corrugated layers, of which the lowest is held. Some of the top layer's O were each exchanged for two F, at places that were sought with the learned potential PET-MAD and ranked in r²SCAN+rVV10. Its back has the same ending, which is held too. For this record DFT relaxed all but the 42 held atoms of the slab's 156 (Ti₄₈O₈₄F₂₄), in a periodic cell of 11.33 by 10.25 Å at 90° (1.16 nm²) that is 35 Å high.", "dft": "Plane-wave PAW DFT, with a cutoff of 570 eV (around which the plane waves fade out), a 2×2 mesh of k-points shifted from Γ by 0.5 and 0.5 of a step, Gaussian smearing of 0.02 eV and a dipole correction. Each gas is one molecule in a box, at the same cutoff. Structures were converged on r²SCAN+rVV10's own forces, to 0.03 eV/Å unless a doubt says otherwise, by our optimiser, in which a learned potential only chooses the next point. Each energy is then a single point with a search for lower electronic states, magnetic ones included. The values in HSE06-D3(BJ), rev-vdW-DF2, RPBE and ωB97M-V are such single points on r²SCAN+rVV10's structures, and not those methods' own minima or saddles. RPBE has no dispersion term, so can put a state that dispersion binds, as it does a large adsorbed molecule, far too high.", "search": "Paths were searched with the potential PET-MAD (PET-MAD-S 1.6, learned from r²SCAN without spin), with D3(BJ) added. From 60 choices of reacting atoms it relaxed 224 poses with the bonds half made, tried to climb from 40 of them to saddles, and drove the bonds from 20 other starts, and found 31 paths, repeats included. The choices were of these sorts: Sn goes to a terminal F of the same Ti atom; Sn goes to a bridging F of the same Ti atom; Sn goes to a terminal F that isn't bonded to that Ti atom; Sn goes to a bridging F that isn't bonded to that Ti atom. 2 of the lowest paths were then tried in the DFT run that was kept. The record gives one that runs downhill from the gas if there is one, and otherwise the lowest, preferring those without side reactions. Each saddle has a negative curvature in DFT, and was followed down on both sides. A lower path, or another reaction altogether, may exist. Any barrier between the gas and the path's start wasn't searched for in DFT. Where a path's products lie above its saddle, it was ranked mostly by their energy in the potential. The potential also searched for deeper bound states, from about 30 starts in which the ligand had already passed.", "zero_point_terms": "They are harmonic, from the vibrations of 14 atoms at and around the reacting bonds, with all the others held. None is given for a value whose free molecule isn't wholly among those atoms.", "warnings": "The optimiser's points go through the program's interface for dynamics, which can warn of a trajectory's energy whenever the search jumps to an unrelated structure. A real change of electronic state at a given structure shows against its single point, and is then listed as a doubt."}, "known_errors": ["This sort missed our check against the temperatures at which chlorosilanes begin to exchange Cl for F on fluoride powders, which tests only an order. Over 14 cases, the path's highest point over the free reagent in r²SCAN+rVV10 put 16 of 22 like pairs (73%) in the measured order, where the mark was 75% and chance gives 50%. No other reagent or sort of surface was tested. Si(CH₃)₄, which doesn't react, lay above SiCl₄ on 5 of the 5 fluorides that have both values, where the mark was 5 of 6. No single step's measured barrier was found.", "A search with twice the effort and another seed led DFT to a highest saddle or a product over 0.1 eV lower in 8 of 28 repeated cases (by up to 1.19 eV), and to another sort of outcome in 3. On bare oxides alone, it found a lower one in 4 of 7. A finer k-mesh changed 14 cases' energies by 0.003 eV on average (0.4% of their mean size), and by at most 0.01.", "Molecules and crystals passed our check of the changes between like cases, against measured or tabulated enthalpies, which include the vibrations that these energies lack. r²SCAN+rVV10's mean errors, with their shares of the enthalpies' mean size, were 0.17 eV (5%) for 19 sublimations of halides, 0.10 eV (9%) for 13 gaseous dimers and adducts, 0.31 eV (33%) for 9 gas reactions that each exchange two to four F for Cl (half of it from InF₃ alone) and 0.33 eV (35%) for 4 reactions that form gaseous acetylacetonates. In the first two groups its values mostly lie above the enthalpies. On r²SCAN+rVV10's structures the four shares were 4, 8, 50 and 52% in HSE06-D3(BJ); 11, 10, 39 and 46% in rev-vdW-DF2; 43, 42, 41 and 53% in RPBE; 4, 5, 35 and 24% in ωB97M-V.", "Energies are electronic ones, extrapolated to no smearing, with no zero-point, thermal or entropy terms and no spin–orbit coupling. They hold for this slab and coverage, and the slab's size wasn't varied for this case."], "doubts": ["Some of these results are doubtful; see the notes after them."], "reacting_bonds": {"site_and_mechanism": "Sn goes to a terminal F of the same Ti atom", "bonds_to_form": ["O158–Ti144", "Sn157–F156"], "bonds_to_break": ["Sn157–O158", "Sn157–O164"], "bonds_free_to_break_or_stay": ["F156–Ti144"]}, "outcome": "Three saddles were found on the path. This path's largest rise is from the path's end to the products apart. Off this path, a larger rise is the leaving molecule's desorption (with any later settling of the surface), after the exchange, from the most strongly bound state that a separate search found.", "values": [{"quantity": "barrier, for a later part of the step"}, {"quantity": "saddle's energy from the gas, for a later part of the step"}, {"quantity": "reverse barrier, for a part of the step"}, {"quantity": "largest rise", "definition": "Each method's own largest rise from one state to a later one, between the reactants and the products, among the path's states that it calculated. In r²SCAN+rVV10 it's from the path's end to the products apart.", "eV": {"r²SCAN+rVV10": 0.89, "HSE06-D3(BJ)": 0.83, "rev-vdW-DF2": 0.74, "ωB97M-V": 0.92}}, {"quantity": "reaction energy", "definition": "The energy of the products apart less that of the reactants apart. It's negative where the step releases energy. The surface after was relaxed from this path's end, and may not be in its lowest form.", "eV": {"r²SCAN+rVV10": -0.44, "HSE06-D3(BJ)": -0.46, "rev-vdW-DF2": -0.36, "RPBE": 0.22, "ωB97M-V": -0.37}, "agreement": "The slab's 4 methods with dispersion agree on the sign, and span 0.10 eV, or 23% of r²SCAN+rVV10's value. RPBE, without dispersion, has the opposite sign to r²SCAN+rVV10."}, {"quantity": "reaction energy before anything leaves", "definition": "The energy of the path's end less that of the reactants apart.", "eV": {"r²SCAN+rVV10": -1.33, "HSE06-D3(BJ)": -1.3, "rev-vdW-DF2": -1.1, "RPBE": 0.7, "ωB97M-V": -1.29}, "agreement": "The slab's 4 methods with dispersion agree on the sign, and span 0.23 eV, or 17% of r²SCAN+rVV10's value. RPBE, without dispersion, has the opposite sign to r²SCAN+rVV10."}, {"quantity": "desorption energy of what leaves", "definition": "The energy of the products apart less that of the path's end. It includes the surface's relaxation afterwards, and no barrier to it was searched for.", "eV": {"r²SCAN+rVV10": 0.89, "HSE06-D3(BJ)": 0.83, "rev-vdW-DF2": 0.74, "RPBE": -0.48, "ωB97M-V": 0.92}, "agreement": "The slab's 4 methods with dispersion agree on the sign, and span 0.18 eV, or 20% of r²SCAN+rVV10's value. RPBE, without dispersion, has the opposite sign to r²SCAN+rVV10."}, {"quantity": "energy of the deepest bound state that a separate search found", "definition": "From the reactants apart. The potential proposed it, and DFT relaxed it. The way into it wasn't calculated. In it the exchange is done, and the molecule that is to leave is still adsorbed. It has the bonds Ti144–F156 2.05, Ti144–O158 1.87, Ti144–O164 2.08, F156–Sn157 2.13, Sn157–O172 2.11 and Sn157–O178 2.14 Å.", "eV": {"r²SCAN+rVV10": -1.58, "HSE06-D3(BJ)": -1.5, "rev-vdW-DF2": -1.29, "RPBE": 0.54, "ωB97M-V": -1.53}, "agreement": "The slab's 4 methods with dispersion agree on the sign, and span 0.29 eV, or 18% of r²SCAN+rVV10's value. RPBE, without dispersion, has the opposite sign to r²SCAN+rVV10."}, {"quantity": "rise from that state", "definition": "The energy of the leaving gas and the surface after the step, less that state's. It is the leaving molecule's desorption (with any later settling of the surface), after the exchange, from the most strongly bound state that a separate search found. It matters only if the molecule reaches that state. The other values count from the path's own states.", "eV": {"r²SCAN+rVV10": 1.14, "HSE06-D3(BJ)": 1.04, "rev-vdW-DF2": 0.92, "RPBE": -0.32, "ωB97M-V": 1.17}, "agreement": "The slab's 4 methods with dispersion span 0.25 eV, or 22% of r²SCAN+rVV10's value. RPBE, without dispersion, has the opposite sign to r²SCAN+rVV10."}], "notes": ["The first search's path had its top at -0.51 eV from the reactants apart in r²SCAN+rVV10, and a saddle at which none of the step's bonds was clearly changing. So the search was repeated from another seed. That gave a path whose saddles and end reach -0.35 eV, and whose reaction energy is -0.44 eV. It may have had no saddle, or a higher start. It was less sound or not clearly better, so this record gives the first. The first's reaction energy is -0.44 eV.", "No rate is given, since the barrier or the vibrations that were calculated don't support one."], "states": {"about": "All of these are r²SCAN+rVV10's, unless a key names another method. An atom's number is its place in the cell, and a bonded neighbour is any atom within about 1.3 times the sum of the covalent radii, which at a saddle can be a mere contact. Energies count from the surface before the step, with any arriving gas far away. An imaginary wavenumber is from DFT's curvature along a direction that the optimiser's model gave, so its size is a lower limit. Stiff vibrations are the harmonic ones above 1300 cm⁻¹, of the atoms around the reacting bonds alone. A slab's gap and edges are those of the whole thin slab at its k-points, surface states and underside included, so they aren't the material's own. Those points omit Γ, so they can overstate even the slab's gap, and serve only to compare states. Where a molecule has no bound empty level, its LUMO is a state of its box. The dipole is the whole cell's, and is positive where its positive end is on top.", "in_order": [{"state": "the surface before the step", "is": "a minimum", "lengths_Å": {"F156–Ti144": 1.75}, "bonded_neighbours_Å": {"Ti144": "F156 1.75, F150 1.99, O138 1.93, O137 1.93, O131 1.97, O118 2.07", "F156": "Ti144 1.75"}, "bader_charges_e": {"Ti144": 2.42, "F156": -0.57}, "gap_eV": {"r²SCAN+rVV10": 2.98, "HSE06-D3(BJ)": 4.13}, "band_edges_from_the_vacuum_eV": {"r²SCAN+rVV10": {"highest_filled": -9.61, "lowest_empty": -6.63}, "HSE06-D3(BJ)": {"highest_filled": -10.48, "lowest_empty": -6.35}}, "dipole_e_Å": -0.02}, {"state": "the arriving gas", "is": "a molecule of SnC₁₀H₁₄O₄", "lengths_Å": {"Sn157–O158": 2.26, "Sn157–O164": 2.15}, "stiff_vibrations_per_cm": [1402, 1562], "bonded_neighbours_Å": {"Sn157": "O164 2.15, O178 2.15, O158 2.26, O172 2.26", "O158": "C159 1.26, Sn157 2.26", "O164": "C162 1.28, Sn157 2.15"}, "bader_charges_e": {"Sn157": 1.45, "O158": -1.24, "O164": -1.25}, "homo_lumo_gap_eV": {"r²SCAN+rVV10": 3.75, "HSE06-D3(BJ)": 4.62}}, {"state": "the path's start", "is": "a minimum", "energy_eV": -1.07, "lengths_Å": {"O158–Ti144": 5.57, "Sn157–F156": 4.28, "Sn157–O158": 3.18, "Sn157–O164": 2.32, "F156–Ti144": 1.77}, "stiff_vibrations_per_cm": [1511], "bonded_neighbours_Å": {"Ti144": "F156 1.77, F150 2.01, O131 1.92, O137 1.94, O138 1.97, O118 2.05", "F156": "Ti144 1.77", "Sn157": "O172 2.09, O178 2.16, O164 2.32, F153 2.38", "O158": "C159 1.27, Ti141 2.10", "O164": "C162 1.33, Ti141 2.19, Sn157 2.32"}, "bader_charges_e": {"Ti144": 2.42, "F156": -0.62, "Sn157": 1.48, "O158": -1.19, "O164": -1.22, "sum over the atoms from the gas": 0.35}, "gap_eV": {"r²SCAN+rVV10": 1.77, "HSE06-D3(BJ)": 2.56}, "dipole_e_Å": 1.53, "other_bonds_since_the_reactants": "Ti141–O158, Ti141–O164 and F153–Sn157 formed, and O117–Ti141 parted"}, {"state": "saddle 1", "is": "a saddle", "energy_eV": -0.59, "lengths_Å": {"O158–Ti144": 4.32, "Sn157–F156": 3.04, "Sn157–O158": 2.96, "Sn157–O164": 2.18, "F156–Ti144": 1.77}, "angles_deg": {"Sn157–O158–Ti144": 75, "F156–Ti144–O158": 61, "O158–Sn157–F156": 79, "O164–Sn157–F156": 57, "Ti144–F156–Sn157": 142}, "imaginary_wavenumber_per_cm": 25, "stiff_vibrations_per_cm": [1349, 1530], "bonded_neighbours_Å": {"Ti144": "F156 1.77, F150 2.01, O131 1.91, O138 1.94, O137 1.98, O118 2.03", "F156": "Ti144 1.77", "Sn157": "O172 2.12, O178 2.15, O164 2.18", "O158": "C159 1.30, Ti141 1.95", "O164": "C162 1.26, Sn157 2.18"}, "bader_charges_e": {"Ti144": 2.42, "F156": -0.62, "Sn157": 1.5, "O158": -1.21, "O164": -1.23}, "gap_eV": {"r²SCAN+rVV10": 1.48, "HSE06-D3(BJ)": 2.27}, "dipole_e_Å": 1.45, "other_bonds_since_the_reactants": "Ti141–O158 formed, and O117–Ti141 parted"}, {"state": "intermediate 1", "is": "a minimum", "energy_eV": -0.73, "lengths_Å": {"O158–Ti144": 3.51, "Sn157–F156": 2.39, "Sn157–O158": 3.12, "Sn157–O164": 2.19, "F156–Ti144": 1.81}, "other_bonds_since_the_reactants": "Ti141–O158 formed, and O117–Ti141 parted"}, {"state": "saddle 2", "is": "a saddle", "energy_eV": -0.51, "lengths_Å": {"O158–Ti144": 2.82, "Sn157–F156": 2.41, "Sn157–O158": 3.44, "Sn157–O164": 2.16, "F156–Ti144": 1.82}, "angles_deg": {"Sn157–O158–Ti144": 76, "F156–Ti144–O158": 73, "O158–Sn157–F156": 55, "O164–Sn157–F156": 66, "Ti144–F156–Sn157": 132}, "imaginary_wavenumber_per_cm": 52, "stiff_vibrations_per_cm": [1355, 1495], "bonded_neighbours_Å": {"Ti144": "F156 1.82, F150 1.95, O138 1.86, O137 1.98, O131 2.03, O118 2.20", "F156": "Ti144 1.82, Sn157 2.41", "Sn157": "O172 2.11, O164 2.16, O178 2.17, F156 2.41", "O158": "C159 1.27, Ti141 2.23", "O164": "C162 1.30, Sn157 2.16"}, "bader_charges_e": {"Ti144": 2.42, "F156": -0.67, "Sn157": 1.48, "O158": -1.21, "O164": -1.25}, "gap_eV": {"r²SCAN+rVV10": 1.26, "HSE06-D3(BJ)": 2.0}, "dipole_e_Å": 1.3, "other_bonds_since_the_reactants": "Ti141–O158 formed"}, {"state": "intermediate 2", "is": "a minimum", "energy_eV": -1.07, "lengths_Å": {"O158–Ti144": 2.1, "Sn157–F156": 2.38, "Sn157–O158": 3.18, "Sn157–O164": 2.32, "F156–Ti144": 1.83}, "stiff_vibrations_per_cm": [1511], "bonded_neighbours_Å": {"Ti144": "F156 1.83, F150 1.98, O137 1.99, O138 2.01, O158 2.10, O131 2.17, O164 2.19", "F156": "Ti144 1.83, Sn157 2.38", "Sn157": "O172 2.08, O178 2.16, O164 2.32, F156 2.38", "O158": "C159 1.27, Ti144 2.10", "O164": "C162 1.32, Ti144 2.19, Sn157 2.32"}, "bader_charges_e": {"Ti144": 2.42, "F156": -0.66, "Sn157": 1.48, "O158": -1.19, "O164": -1.22}, "gap_eV": {"r²SCAN+rVV10": 1.82, "HSE06-D3(BJ)": 2.61}, "dipole_e_Å": 1.55, "other_bonds_since_the_reactants": "Ti144–O164 formed, and O118–Ti144 parted"}, {"state": "saddle 3", "is": "a saddle", "energy_eV": -0.96, "lengths_Å": {"O158–Ti144": 2.07, "Sn157–F156": 2.21, "Sn157–O158": 3.08, "Sn157–O164": 2.9, "F156–Ti144": 1.89}, "angles_deg": {"Sn157–O158–Ti144": 86, "F156–Ti144–O158": 82, "O158–Sn157–F156": 56, "O164–Sn157–F156": 56, "Ti144–F156–Sn157": 122}, "imaginary_wavenumber_per_cm": 45, "stiff_vibrations_per_cm": [1321, 1494], "bonded_neighbours_Å": {"Ti144": "F156 1.89, F150 1.96, O137 2.01, O138 2.03, O158 2.07, O164 2.07, O131 2.17", "F156": "Ti144 1.89, Sn157 2.21", "Sn157": "O172 2.08, O178 2.15, F156 2.21", "O158": "C159 1.28, Ti144 2.07", "O164": "C162 1.29, Ti144 2.07"}, "bader_charges_e": {"Ti144": 2.42, "F156": -0.69, "Sn157": 1.5, "O158": -1.19, "O164": -1.2}, "gap_eV": {"r²SCAN+rVV10": 1.86, "HSE06-D3(BJ)": 2.66}, "dipole_e_Å": 1.71, "other_bonds_since_the_reactants": "O118–Ti144 parted"}, {"state": "the path's end", "is": "a minimum", "energy_eV": -1.33, "lengths_Å": {"O158–Ti144": 2.02, "Sn157–F156": 2.14, "Sn157–O158": 3.39, "Sn157–O164": 4.22, "F156–Ti144": 1.93}, "stiff_vibrations_per_cm": [1349, 1518], "bonded_neighbours_Å": {"Ti144": "F156 1.93, F150 1.97, O164 2.00, O158 2.02, O138 2.03, O137 2.05, O131 2.21", "F156": "Ti144 1.93, Sn157 2.14", "Sn157": "O172 2.11, O178 2.13, F156 2.14", "O158": "C159 1.28, Ti144 2.02", "O164": "C162 1.28, Ti144 2.00"}, "bader_charges_e": {"Ti144": 2.42, "F156": -0.72, "Sn157": 1.53, "O158": -1.18, "O164": -1.16}, "gap_eV": {"r²SCAN+rVV10": 1.81, "HSE06-D3(BJ)": 2.6}, "dipole_e_Å": 1.69, "other_bonds_since_the_reactants": "Ti144–O164 formed, and O118–Ti144 parted"}, {"state": "the surface after the step", "is": "a minimum", "lengths_Å": {"O158–Ti144": 1.91}, "stiff_vibrations_per_cm": [1327, 1524], "bonded_neighbours_Å": {"Ti144": "O158 1.91, O138 1.91, O164 1.99, O137 2.09, O131 2.11, O118 2.15, F150 2.00", "O158": "C159 1.30, Ti144 1.91", "O164": "C162 1.27, Ti144 1.99"}, "bader_charges_e": {"Ti144": 2.38, "O158": -1.17, "O164": -1.16}, "gap_eV": {"r²SCAN+rVV10": 1.98, "HSE06-D3(BJ)": 2.76}, "band_edges_from_the_vacuum_eV": {"r²SCAN+rVV10": {"highest_filled": -6.88, "lowest_empty": -4.91}, "HSE06-D3(BJ)": {"highest_filled": -7.37, "lowest_empty": -4.62}}, "dipole_e_Å": 1.09, "other_bonds_since_the_reactants": "Ti144–O164 formed"}, {"state": "the leaving gas", "is": "a molecule of SnC₅H₇O₂F", "lengths_Å": {"Sn157–F156": 1.96}, "bonded_neighbours_Å": {"F156": "Sn157 1.96", "Sn157": "F156 1.96, O172 2.13, O178 2.13"}, "bader_charges_e": {"F156": -0.76, "Sn157": 1.44}, "homo_lumo_gap_eV": {"r²SCAN+rVV10": 3.84, "HSE06-D3(BJ)": 4.66}}]}, "structures": {"about": "Positions in Å of the reacting groups and the atoms that hold them, with the vacuum along +z. The minima and saddles are r²SCAN+rVV10's. The slab is periodic in its plane, so two bonded atoms may be printed a cell apart.", "the path's start": "O118 7.62 7.29 17.63; O131 7.57 4.42 18.50; O137 9.50 5.81 19.29; O138 5.66 5.90 19.00; Ti141 11.35 5.96 20.04; Ti144 7.59 6.15 19.33; F150 7.55 8.07 19.93; F153 11.39 4.49 21.14; F156 7.39 5.74 21.05; Sn157 10.89 5.02 23.40; O158 12.70 6.75 21.45; C159 12.62 7.73 22.24; C160 13.90 8.26 22.80; C161 11.39 8.33 22.61; C162 10.19 7.71 22.35; C163 8.88 8.30 22.73; O164 10.15 6.51 21.79; H165 14.18 9.13 22.21; H166 14.68 7.51 22.70; H167 13.77 8.59 23.83; H168 11.40 9.27 23.14; H169 8.58 8.98 21.93; H170 8.96 8.89 23.64; H171 8.12 7.53 22.81; O172 9.35 3.68 22.93; C173 8.11 3.71 23.24; C174 7.28 2.67 22.57; C175 7.50 4.63 24.10; C176 8.15 5.66 24.77; C177 7.38 6.55 25.70; O178 9.40 5.93 24.68; H179 7.06 3.03 21.56; H180 6.33 2.50 23.07; H181 7.84 1.74 22.46; H182 6.44 4.53 24.25; H183 6.33 6.27 25.77; H184 7.46 7.58 25.35; H185 7.84 6.51 26.69", "saddle 1": "O118 7.62 7.29 17.63; O131 7.55 4.45 18.45; O137 9.50 5.80 19.30; O138 5.65 5.90 19.06; Ti141 11.29 5.90 19.99; Ti144 7.55 6.15 19.32; F150 7.56 8.06 19.94; F153 11.35 4.41 20.96; F156 7.46 5.66 21.02; Sn157 9.21 4.92 23.38; O158 11.06 6.59 21.80; C159 11.28 7.72 22.41; C160 12.70 8.17 22.47; C161 10.27 8.45 23.00; C162 8.89 8.10 23.10; C163 7.89 9.20 23.25; O164 8.43 6.93 23.09; H165 13.11 8.29 21.47; H166 13.28 7.39 22.97; H167 12.81 9.11 23.01; H168 10.53 9.45 23.33; H169 7.40 9.33 22.28; H170 8.34 10.15 23.52; H171 7.11 8.90 23.96; O172 7.32 4.00 23.13; C173 6.24 4.16 23.80; C174 5.02 3.54 23.19; C175 6.16 4.84 25.02; C176 7.24 5.36 25.73; C177 7.01 5.99 27.07; O178 8.47 5.34 25.36; H179 4.76 4.12 22.30; H180 4.18 3.53 23.88; H181 5.26 2.53 22.85; H182 5.18 4.93 25.47; H183 5.97 5.98 27.37; H184 7.37 7.02 27.05; H185 7.61 5.47 27.82", "saddle 2": "O118 7.54 7.31 17.63; O131 7.52 4.46 18.34; O137 9.40 5.87 18.97; O138 5.69 5.89 19.18; Ti141 11.13 6.21 19.62; Ti144 7.51 6.14 19.49; F150 7.44 8.04 19.91; F153 11.59 5.31 21.06; F156 7.71 4.92 20.82; Sn157 7.70 5.14 23.22; O158 9.66 7.00 21.10; C159 9.77 7.80 22.08; C160 11.12 8.26 22.56; C161 8.65 8.37 22.73; C162 7.31 8.01 22.65; C163 6.24 8.90 23.18; O164 6.91 6.87 22.19; H165 11.40 9.19 22.07; H166 11.89 7.52 22.34; H167 11.08 8.45 23.63; H168 8.88 9.25 23.33; H169 5.42 8.92 22.47; H170 6.59 9.92 23.36; H171 5.86 8.47 24.11; O172 6.00 3.99 22.75; C173 4.81 4.03 23.23; C174 3.84 3.09 22.58; C175 4.39 4.85 24.28; C176 5.21 5.70 25.02; C177 4.62 6.48 26.16; O178 6.46 5.87 24.85; H179 3.73 3.38 21.54; H180 2.87 3.10 23.06; H181 4.26 2.08 22.58; H182 3.35 4.80 24.55; H183 3.55 6.29 26.28; H184 4.78 7.54 26.00; H185 5.14 6.21 27.08", "saddle 3": "O118 7.55 7.33 17.50; O131 7.54 4.33 18.63; O137 9.37 5.81 19.22; O138 5.71 5.82 19.24; Ti141 11.29 6.14 19.33; Ti144 7.56 5.98 20.06; F150 7.49 7.93 19.84; F153 11.50 5.71 21.04; F156 7.55 4.42 21.13; Sn157 7.54 4.52 23.34; O158 8.87 6.62 21.52; C159 8.80 7.64 22.30; C160 10.09 8.14 22.84; C161 7.59 8.24 22.64; C162 6.38 7.62 22.32; C163 5.08 8.18 22.77; O164 6.32 6.53 21.63; H165 10.49 8.87 22.14; H166 10.81 7.32 22.91; H167 9.95 8.63 23.80; H168 7.58 9.13 23.24; H169 4.72 8.84 21.98; H170 5.19 8.77 23.68; H171 4.34 7.39 22.89; O172 5.85 3.35 22.98; C173 4.61 3.58 23.24; C174 3.65 2.67 22.56; C175 4.15 4.60 24.08; C176 4.94 5.53 24.74; C177 4.33 6.46 25.74; O178 6.22 5.65 24.59; H179 3.50 3.06 21.55; H180 2.68 2.65 23.05; H181 4.06 1.67 22.46; H182 3.08 4.65 24.24; H183 3.25 6.51 25.64; H184 4.77 7.45 25.64; H185 4.57 6.10 26.74", "the path's end": "O118 7.53 7.33 17.49; O131 7.53 4.33 18.65; O137 9.37 5.82 19.21; O138 5.70 5.82 19.20; Ti141 11.28 6.14 19.33; Ti144 7.53 6.01 20.08; F150 7.61 7.96 19.82; F153 11.46 5.71 21.04; F156 7.51 4.43 21.18; Sn157 8.56 3.39 22.72; O158 8.81 6.55 21.54; C159 8.75 7.54 22.36; C160 10.05 7.95 22.97; C161 7.56 8.17 22.70; C162 6.34 7.64 22.30; C163 5.05 8.14 22.85; O164 6.24 6.67 21.46; H165 10.59 8.55 22.24; H166 10.66 7.07 23.17; H167 9.90 8.54 23.88; H168 7.57 9.01 23.38; H169 4.61 8.82 22.11; H170 5.19 8.69 23.78; H171 4.35 7.31 22.98; O172 6.64 2.54 22.93; C173 5.56 3.15 23.27; C174 4.28 2.50 22.88; C175 5.53 4.34 24.00; C176 6.63 5.06 24.45; C177 6.45 6.17 25.44; O178 7.85 4.84 24.10; H179 4.04 2.84 21.86; H180 3.46 2.79 23.53; H181 4.40 1.42 22.83; H182 4.55 4.71 24.30; H183 5.40 6.44 25.58; H184 7.03 7.04 25.13; H185 6.85 5.83 26.40", "the deeper bound state": "O131 7.55 4.35 18.61; O137 9.38 5.81 19.20; O138 5.72 5.81 19.24; Ti144 7.54 5.97 20.04; F150 7.44 8.00 19.85; F156 8.80 6.78 21.43; Sn157 8.40 8.57 22.51; O158 7.64 4.47 21.15; C159 7.18 4.04 22.28; C160 7.68 2.71 22.70; C161 6.28 4.77 23.02; C162 5.88 6.07 22.62; C163 4.97 6.87 23.49; O164 6.31 6.63 21.57; H165 8.76 2.66 22.58; H166 7.26 1.95 22.03; H167 7.39 2.47 23.72; H168 5.88 4.36 23.94; H169 4.57 7.71 22.93; H170 5.54 7.24 24.35; H171 4.16 6.25 23.86; O172 10.50 8.66 22.68; C173 11.28 7.79 23.21; C174 12.73 7.95 22.91; C175 10.86 6.75 24.05; C176 9.56 6.52 24.48; C177 9.28 5.38 25.42; O178 8.52 7.21 24.16; H179 13.07 7.10 22.31; H180 13.32 7.94 23.84; H181 12.91 8.87 22.36; H182 11.63 6.07 24.39; H183 8.74 5.75 26.29; H184 10.18 4.86 25.73; H185 8.62 4.67 24.91"}, "notes_on_the_results": {"doubts": ["At the path's start Sn157–O158 parted already. No saddle was located for that, and one may lie higher.", "At saddle 2 none of the step's own bonds is clearly forming or breaking: each is either well beyond a bond's length or little changed by the unstable mode, in which H171 moves most. So it's either a very loose saddle or that of another motion on the way, such as a group's turning. Values that rest on it are this path's, and a better path may lie lower."]}, "run_times": ["search for a molecule's low forms with the learned potential OrbMol-v2, 2 runs (16 to 29 atoms): 108 to 932 s each on 8 vCPUs (AMD EPYC).", "search for the step's paths with the learned potential PET-MAD and D3(BJ), 2 runs (185 atoms): 13,099 to 17,416 s each on 16 vCPUs (AMD EPYC, Intel Xeon).", "r²SCAN+rVV10 relaxation, with the learned potential PET-MAD choosing the steps, 15 runs (156 to 185 atoms): 217 to 1,603 s each on 16 vCPUs (AMD EPYC, AMD EPYC 9755, Intel Xeon, Intel Xeon 6975P-C, Intel Xeon Platinum 8488C).", "r²SCAN+rVV10 single point, with a search for lower electronic states, 27 runs (156 to 185 atoms): 582 to 8,374 s each on 16 vCPUs (AMD EPYC, AMD EPYC 9755, Intel Xeon 6975P-C, Intel Xeon Platinum 8375C, Intel Xeon Platinum 8488C).", "r²SCAN+rVV10 relaxation of a molecule in the DFT code, with the learned potential PET-MAD choosing the steps, 2 runs (29 atoms): 73 to 370 s each on 16 vCPUs (AMD EPYC).", "r²SCAN+rVV10 single point of a molecule in the DFT code, with a search for lower electronic states, 2 runs (29 atoms): 47 s each on 16 vCPUs (AMD EPYC).", "r²SCAN+rVV10 search for saddles and their ends in the DFT code, with the learned potential PET-MAD choosing the steps, 4 runs (185 atoms): 9,298 to 20,931 s each on 16 vCPUs (AMD EPYC, AMD EPYC 9755, Intel Xeon, Intel Xeon 6975P-C).", "r²SCAN+rVV10 relaxation, with the learned potential PET-MAD choosing the steps, 7 runs (185 atoms): 618 to 4,565 s each on 32 vCPUs (AMD EPYC, AMD EPYC 9755, Intel Xeon 6975P-C).", "r²SCAN+rVV10 single point, with a search for lower electronic states, 7 runs (185 atoms): 588 to 3,607 s each on 32 vCPUs (AMD EPYC 9755, Intel Xeon, Intel Xeon 6975P-C).", "r²SCAN+rVV10 relaxation of a molecule in the DFT code, with the learned potential PET-MAD choosing the steps, 3 runs (16 atoms): 56 to 80 s each on 8 vCPUs (AMD EPYC, AMD EPYC 9755).", "r²SCAN+rVV10 single point of a molecule in the DFT code, with a search for lower electronic states, 4 runs (16 atoms): 53 to 95 s each on 8 vCPUs (AMD EPYC, AMD EPYC 9755).", "rev-vdW-DF2 single point of a molecule in the DFT code, with a search for lower electronic states, 2 runs (29 atoms): 32 to 41 s each on 16 vCPUs (AMD EPYC).", "RPBE single point of a molecule in the DFT code, with a search for lower electronic states, 2 runs (29 atoms): 17 to 22 s each on 16 vCPUs (AMD EPYC, Intel Xeon).", "HSE06-D3(BJ) single point of a molecule in the DFT code, with a search for lower electronic states, 4 runs (16 to 29 atoms): 10 to 19 s each on one H200.", "ωB97M-V single point of a molecule in the DFT code, with a search for lower electronic states, 2 runs (16 to 29 atoms): 19 to 26 s each on one H100.", "rev-vdW-DF2 single point of a molecule in the DFT code, with a search for lower electronic states, 2 runs (16 atoms): 34 to 44 s each on 8 vCPUs (AMD EPYC).", "RPBE single point of a molecule in the DFT code, with a search for lower electronic states, 2 runs (16 atoms): 20 to 27 s each on 8 vCPUs (AMD EPYC).", "rev-vdW-DF2 single point, with a search for lower electronic states, 3 runs (156 to 185 atoms): 211 to 631 s each on 16 vCPUs (AMD EPYC, AMD EPYC 9755, Intel Xeon).", "RPBE single point, with a search for lower electronic states, 3 runs (156 to 185 atoms): 202 to 589 s each on 16 vCPUs (AMD EPYC, AMD EPYC 9755).", "HSE06-D3(BJ) single point, with a search for lower electronic states, 2 runs (156 to 169 atoms): 47 to 48 s each on one H200.", "ωB97M-V single point, with a search for lower electronic states, 2 runs (156 to 169 atoms): 125 to 144 s each on one H200.", "rev-vdW-DF2 single points on 7 structures in the DFT code, with a search for lower electronic states (185 atoms): 2,931 s on 16 vCPUs (Intel Xeon 6975P-C).", "RPBE single points on 7 structures in the DFT code, with a search for lower electronic states (185 atoms): 2,491 s on 16 vCPUs (Intel Xeon 6975P-C).", "HSE06-D3(BJ) single points on 7 structures in the DFT code, with a search for lower electronic states (185 atoms): 392 s on one H100.", "ωB97M-V single points on 7 structures in the DFT code, with a search for lower electronic states (185 atoms): 1,229 s on one H100.", "r²SCAN+rVV10 force constants by finite differences in the DFT code, 14 runs (29 to 185 atoms): 433 to 8,376 s each on 16 vCPUs (AMD EPYC, AMD EPYC 9755, Intel Xeon 6975P-C, Intel Xeon Platinum 8488C).", "r²SCAN+rVV10 force constants by finite differences in the DFT code (16 atoms): 155 s on 8 vCPUs (AMD EPYC).", "rev-vdW-DF2 single points on 6 structures in the DFT code, with a search for lower electronic states (185 atoms): 4,197 s on 32 vCPUs (AMD EPYC 9755).", "RPBE single points on 6 structures in the DFT code, with a search for lower electronic states (185 atoms): 3,968 s on 32 vCPUs (AMD EPYC 9755).", "HSE06-D3(BJ) single points on 6 structures in the DFT code, with a search for lower electronic states (185 atoms): 339 s on one H100.", "r²SCAN+rVV10 force constants by finite differences in the DFT code (185 atoms): 27,888 s on 32 vCPUs (AMD EPYC 9755).", "search for bound states with the learned potential PET-MAD and D3(BJ) (185 atoms): 1,040 s on 16 vCPUs (AMD EPYC 9755).", "HSE06-D3(BJ) single point, with a search for lower electronic states (185 atoms): 56 s on one H100.", "ωB97M-V single point, with a search for lower electronic states (185 atoms): 183 s on one H100.", "search for low forms with the learned potential PET-MAD and D3(BJ) (169 atoms): 2,053 s on 16 vCPUs (Intel Xeon).", "r²SCAN+rVV10 relaxation of a molecule in the DFT code, with the learned potential OrbMol-v2 choosing the steps, 2 runs (16 to 29 atoms): 28 to 823 s each on 16 vCPUs (AMD EPYC).", "ωB97M-V single point of a molecule in the DFT code, with a search for lower electronic states, 2 runs (16 to 29 atoms): 23 to 29 s each on one H200."]}